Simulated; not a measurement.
{"formula": "Pd5Ag2", "space_group": "R-3m", "property": "electric field gradients and quadrupole couplings", "method": {"name": "r²SCAN", "program": "dft", "known_error": "In our tests on 74 crystals, none a known magnet or with a U, 83 quadrupole couplings lay typically 10% from the measured ones, but small ones can be far off, and in four salts with nearly degenerate d orbitals Fe's Mössbauer splittings were mostly 1.6 to 3 times too large."}, "notes": ["The gradients are those of the magnetic state, whose order, uneven filling of the orbitals or slight distortion can give a site a gradient or an asymmetry that the structure's symmetry forbids. An NQR line leaves out the hyperfine field of that order, which would split it."], "caution": "Some of these results are doubtful; see the notes after them.", "structure": {"cell": {"a": 4.453, "c": 19.157}, "sites": [["Pd", "3a", 0, 0, 0], ["Pd", "6c", 0, 0, 0.287], ["Pd", "6c", 0, 0, 0.4273], ["Ag", "6c", 0, 0, 0.1425]], "relaxed_in": "r²SCAN", "starting_structure": "a calculated one from the Alexandria database"}, "values": {"sites": null}, "ground_state": {"method": "r²SCAN", "program": "dft", "energy_above_hull_meV_per_atom": 73, "magnetic_order": "antiferromagnetic", "kind_of_order_is_decided_in_this_method": false}, "notes_on_the_results": {"notes": ["The gradients are for atoms at rest. Vzz is the tensor's principal value of largest size, in 10²¹ V/m², and η its asymmetry. C_Q is the size of eQVzz/h, for ¹⁰⁵Pd, which has spin 5/2 and Q = +660 mb (Stone, IAEA, INDC(NDS)-0833, 2021). A site's number counts its element's sites in the structure's order. None is given as a value, since a gradient at Pd didn't settle.", "At Pd1, Vzz = −3.23 along c (towards a neighbouring Ag) and η = 0, so ¹⁰⁵Pd has C_Q = 51.5 MHz and its highest NQR line at 15.4 MHz.", "At Pd2, Vzz = −1.03 along c (along its bonds to Ag and Pd) and η = 0, so ¹⁰⁵Pd has C_Q = 16.4 MHz and its highest NQR line at 4.92 MHz. A coarser mesh of k-points changes it by 13%.", "The gradient at Pd3 didn't settle, since its Vzz of about +0.45 changes by 0.13 on a coarser mesh of k-points.", "By Löwdin's projections, Pd1's d orbitals hold 9.35 electrons, and dxy + dx²−y² − (dxz + dyz)/2 − dz² is −0.11, with z along the axis of Vzz; Pd2's d orbitals hold 9.35 electrons, and dxy + dx²−y² − (dxz + dyz)/2 − dz² is −0.05, with z along the axis of Vzz. These counts move charge from anions to cations, so they compare only between sites with like neighbours, and to about 0.03 electron. A positive imbalance makes Vzz more positive, but uneven p orbitals, which aren't counted, often outweigh it.", "Vzz at other sites: Ag −1.03.", "At another element's site that isn't called unsure, a coarser mesh of k-points may change the gradient by up to a quarter, or by 0.04 × 10²¹ V/m² where it is small.", "The remaining notes are on the crystal's structure and ground state.", "Another structure of this formula, one from Alexandria in space group C2/c, lies 39 meV per atom below the crystal.", "The magnetic order is undecided, since the lowest states are too close to rank with confidence. DFT often gives a metal weak moments that the real one lacks, so this one's may not be real."]}, "run_times": {"this_property": ["r²SCAN single point with electric field gradients, 2 runs (14 atoms, spin-polarised): 14 s (432 k-points) and 28 s (784 k-points) on 16 vCPUs (AMD EPYC).", "r²SCAN single point (14 atoms, 432 k-points, spin-polarised): 17 s on 16 vCPUs (AMD EPYC).", "Together these used 16 vCPU-minutes."]}}